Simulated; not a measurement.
{"formula": "AgZrBr6", "space_group": "C2/m", "property": "refractive index and optical absorption", "method": {"name": "r²SCAN+rVV10 by independent particles, moved to HSE06's gap, without excitons, local fields, phonons or spin–orbit coupling", "program": "dft", "known_error": "We have no test on magnets, and in our tests on 54 other crystals with direct gaps over 1.2 eV, it missed the refractive index measured below the gap by 3% on average."}, "notes": ["The onsets share the error of HSE06's gap. We have no test on such magnets, and in our tests on 44 magnetic insulators of 3d metals HSE06 missed the measured gap by 0.7 eV on average.", "The remaining notes are on the crystal's structure and ground state.", "r²SCAN+rVV10 can choose the wrong magnetic order, or give one to a crystal that really has none."], "caution": "Some of these results are doubtful; see the notes after them.", "values": {"refractive_index_at_long_wavelengths": 2.75, "electronic_permittivity": 7.58, "refractive_index_at_589_nm": 2.24, "refractive_index_at_589_nm_by_polarisation": {"nearly perpendicular to the ab plane": 2.2, "at 13° from a": 2.25, "at 15° from b": 2.27}, "birefringence_at_long_wavelengths": 1.079, "birefringence_at_589_nm": 0.071, "abbe_number": null, "onset_of_direct_absorption_at_1_per_μm_eV": 1.01, "onset_above_band_gap_eV": 0.08, "onset_of_direct_absorption_at_10_per_μm_eV": 1.04, "direct_absorption_at_589_nm_per_μm": 3.7, "efficiency_of_an_ideal_solar_cell_0.5_μm_thick_by_direct_absorption_percent": 27.8}, "structure": {"cell": {"a": 6.759, "b": 11.303, "c": 6.789, "beta": 113.36}, "sites": [["Ag", "2a", 0, 0, 0], ["Zr", "2d", 0, 0.5, 0.5], ["Br", "4i", 0.2729, 0, 0.7268], ["Br", "8j", 0.2457, 0.1664, 0.2468]], "relaxed_in": "r²SCAN+rVV10", "starting_structure": "a calculated one from the Alexandria database"}, "ground_state": {"method": "r²SCAN+rVV10", "program": "dft", "energy_above_hull_meV_per_atom": 37, "magnetic_order": "antiferromagnetic"}, "notes_on_the_results": {"notes": ["Every transition is moved up by 0.59 eV, which makes the least direct gap 1.01 eV, as in HSE06. The band gap in HSE06 is 0.93 eV, and without phonons nothing is absorbed between the two.", "The transition across r²SCAN+rVV10's least direct gap is forbidden or nearly so: its Kane energy 2|p|²/m is under 0.01 eV. The first transition at that point whose mean Kane energy is 1 eV or more lies 2.55 eV higher. But absorption is strong just above that gap, so the transition across the least direct gap doesn't describe the edge.", "The polarisations' onsets lie close together: their spread, from where one reaches 1 per μm to where all do, is 0.04 eV.", "Up to 8 eV, the mean ε₂, smoothed by 0.1 eV, has 5 peaks, of which the lowest in energy and the most prominent are 13 at 1.1 eV, 3.0 at 2.4 eV, 5.4 at 4.3 eV and 4.5 at 7.0 eV.", "Light of 589 nm lies above the direct gap, so the index there is the real part of a complex one, which we haven't tested and which can change fast with the wavelength. The mean index rises by 0.2201 from 656 to 486 nm, for an Abbe number of 5.7, which doesn't count, since the crystal absorbs at or near those wavelengths.", "Sunlight (AM1.5G) offers 51.8 mA/cm² above the band gap of 0.93 eV, of which a film 500 nm thick on a mirror, with no reflection at its front, absorbs 47.3 by direct transitions. With only the radiative loss of a perfect absorber with that gap, a film's efficiency would be 27.8%. That is as uncertain as the absorption near the edge.", "The shift exceeds the gap that it corrects, so the strength of the absorption near the edge is uncertain. Where that absorption is strong, the index is uncertain too, even at long wavelengths. In a magnet one shift for all transitions is crude, and those within an ion's own shell, which colour many such crystals, are missing. Local fields would lower the index and the absorption most for light polarised perpendicular to its layers. In our tests on four layered semiconductors, that index less the one within the layers was 0.2 to 0.6 too high, so a large birefringence may be half the real one, and a small one many times too small or of the wrong sign.", "The remaining notes are on the crystal's structure and ground state.", "In r²SCAN+rVV10, a gap as narrow as this crystal's is often half the real one, or less."]}, "run_times": {"this_property": ["HSE06 single point with band energies (16 atoms, 18 k-points, bands at 10 k-points, spin-polarised): 60 s on 16 vCPUs (Intel Xeon).", "PBEsol+U single point (16 atoms, 8 k-points, spin-polarised): 18 s on 4 vCPUs (Intel Xeon).", "HSE06 single point (16 atoms, 18 k-points, spin-polarised): 45 s on 16 vCPUs (Intel Xeon).", "r²SCAN+rVV10 single point with independent-particle optics (16 atoms, 256 k-points, 167 bands, k·p interpolation between the k-points, spin-polarised): 3.5 min on 16 vCPUs (Intel Xeon).", "r²SCAN+rVV10 single point with independent-particle optics (16 atoms, 256 k-points, 1 k-point for the optics, 31 empty bands, spin-polarised): 2.2 min on 16 vCPUs (Intel Xeon).", "Together these used 2.0 vCPU-hours."]}}